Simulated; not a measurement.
{"formula": "Na6VF8", "space_group": "Fm-3m", "property": "effective masses", "method": {"name": "r²SCAN+U without spin–orbit coupling or phonons, as the bare bands' conductivity masses, averaged over each edge's carriers at 300 K", "program": "The DFT code and BoltzTraP2 26.3.1"}, "notes": ["The distance to the next band is the least at one k-point, among the states within 0.1 eV of the edge.", "A density-of-states mass is that of one band with both spins which would hold as many carriers.", "The moments are held in their order, which a real crystal may have lost at 300 K. Another order, even of nearly the same energy, can halve or double a heavy mass.", "Values are capped at 50 mₑ. A heavier mass is only rough, and the interpolation's noise can make it far too light.", "These masses can depend strongly on the U, and with the same U two codes differed by a quarter in one of our tests. Real carriers in such a crystal may hop as small polarons, which are left out.", "The remaining notes are on the crystal's structure and ground state.", "In our tests on five chlorides and bromides, the gap in r²SCAN with a U was up to 1.5 eV too narrow. We have tested no fluoride, whose gap may be several eV too narrow.", "r²SCAN+U can choose the wrong magnetic order, or give one to a crystal that really has none."], "caution": "Some of these results are doubtful; see the notes after them.", "values": {"electron_mass_mₑ": 0.59, "electron_density_of_states_mass_mₑ": 0.37, "effective_density_of_conduction_states_at_300_K_per_cm3": 5.6e+18, "conduction_bottom_at": "Γ", "distance_to_the_next_conduction_band_of_its_spin_eV": 2.09, "distance_to_the_conduction_bottom_of_the_other_spin_eV": 0.16, "hole_mass_mₑ": "over 50", "hole_density_of_states_mass_mₑ": 42, "effective_density_of_valence_states_at_300_K_per_cm3": 6.8e+21, "valence_top_at": "W", "distance_to_the_next_valence_band_of_its_spin_eV": 0.0, "distance_to_the_valence_top_of_the_other_spin_eV": "over 3"}, "structure": {"cell": {"a": 9.2}, "sites": [["Na", "24d", 0, 0.25, 0.25], ["V", "4a", 0, 0, 0], ["F", "8c", 0.25, 0.25, 0.25], ["F", "24e", 0.226, 0, 0]], "relaxed_in": "r²SCAN+U (U = 1 eV on V)", "starting_structure": "a calculated one from the Alexandria database"}, "ground_state": {"method": "r²SCAN+U", "program": "dft", "energy_above_hull_meV_per_atom": 6, "magnetic_order": "ferromagnetic", "kind_of_order_is_decided_in_this_method": false}, "notes_on_the_results": {"notes": ["Holes, whose edge lies at W: 130 mₑ in all directions. Their density-of-states mass, that of one band with both spins which would hold as many carriers as all their valleys do, is 42.1 mₑ. At the edge's own wavevector, the next band of its spin lies 0.02 eV lower. Among the states within 0.1 eV of the edge, that vertical distance falls to zero. The other spin's edge lies about 5.19 eV lower.", "HSE06 puts the valence top at X, so the holes' masses may differ from these.", "A check of the slopes at some points suggests that the interpolation makes the holes about 12% too heavy.", "The remaining notes are on the crystal's structure and ground state.", "The magnetic order is undecided, since the lowest states are too close to rank with confidence.", "The gap depends on the order: in r²SCAN+U and on the same k-points, another state, with opposed spins and no net moment, has a gap that is 0.09 eV wider."], "on_the_method": {"known_error": "We have no test on magnets or on bands as narrow as its holes', whose masses depend strongly on the functional and the U, and whose real carriers often hop as small polarons."}}, "run_times": {"this_property": ["r²SCAN+U single point with band energies (15 atoms, 6×6×6 k-mesh, bands at 20 k-points, spin-polarised): 13 s on 4 vCPUs (Intel Xeon).", "r²SCAN+U single point with band energies, 4 runs (15 atoms, 6×6×6 k-mesh, spin-polarised): from 7 s (bands at 54 k-points) to 29 s (bands at 320 k-points) on 16 vCPUs, summing to 67 s.", "BoltzTraP2, band interpolation and Boltzmann transport (15 atoms, 5 bands, 58 irreducible k-points): 6 s on 4 vCPUs (Intel Xeon).", "Together these used 19 vCPU-minutes."]}}